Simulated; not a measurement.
{"formula": "Na2W2O7", "space_group": "Cmc2_1", "property": "lattice thermal conductivity", "of": {"temperature_K": 300}, "method": {"name": "harmonic phonons by finite displacements in r²SCAN", "program": "Our DFT code for the forces and phonopy 4.13 for the interpolation, with our own scripts for the force constants and sums", "known_error": "In our tests of r²SCAN, 11 of 136 crystals with a measured structure had an imaginary mode, and in 7 crystals whose lowest mode was at 20i to 73i cm⁻¹, VASP's lay within 9 cm⁻¹ of it."}, "notes": ["Wavevectors q are in the reciprocal axes of the conventional cell.", "The values leave out spin–orbit coupling.", "The remaining notes are on the crystal's structure and ground state.", "A real form can lie above another if it is made at high pressure or temperature. DFT can also misrank two forms, as r²SCAN puts rutile above anatase, and hcp Co above bcc.", "The gap in r²SCAN is typically 20 to 30% too narrow, by our tests."], "caution": "Some of these results are doubtful; see the notes after them.", "structure": {"cell": {"a": 3.797, "b": 26.664, "c": 5.458}, "sites": [["Na", "4a", 0, 0.0505, 0], ["Na", "4a", 0, 0.2149, 0.4523], ["W", "4a", 0, 0.3405, 0.478], ["W", "4a", 0, 0.4447, 1.0033], ["O", "4a", 0, 0.0476, 0.526], ["O", "4a", 0, 0.147, 1.0024], ["O", "4a", 0, 0.29, 0.6891], ["O", "4a", 0, 0.3064, 0.206], ["O", "4a", 0, 0.3915, 0.809], ["O", "4a", 0, 0.4101, 0.3057], ["O", "4a", 0, 0.4911, 0.7428]], "relaxed_in": "r²SCAN", "starting_structure": "a calculated one from the Materials Project"}, "values": {"conductivity_W_per_m_K": null}, "ground_state": {"method": "r²SCAN", "program": "our DFT code", "energy_above_hull_meV_per_atom": 9, "magnetic_order": "none"}, "notes_on_the_results": {"notes": ["No conductivity was calculated, since the Boltzmann equation needs every phonon to be real.", "There are imaginary modes at 2 of the 6 wavevectors that were calculated. The lowest calculated mode is 73i cm⁻¹ at q = (1/2, 1/2, 0). It has 93% of its kinetic energy on O. O moves furthest. So the crystal would distort at 0 K, unless zero-point motion prevents it. Heat can make such a structure stable, which harmonic phonons can't show.", "The remaining notes are on the crystal's structure and ground state.", "The crystal lies 9 meV per atom above another structure of this formula, a measured one (COD 2106575) in space group Cmce."]}, "run_times": {"this_property": ["Our DFT code, r²SCAN single point (22 atoms, 120 k-points): 40 s on 4 vCPUs (AMD EPYC).", "Our DFT code, r²SCAN single point, 176 runs: from 10 s (22 atoms, 120 k-points) to 50 s (44 atoms, 60 k-points) on 16 vCPUs, summing to 93 min.", "Our DFT code, r²SCAN DFPT permittivity and Born charges with their ground state (22 atoms, 80 k-points, further k-points of its own for the field's response): 29 s on 16 vCPUs (AMD EPYC).", "phonopy, phonon spectrum and thermal properties from given force constants (22 atoms): 7 s on 4 vCPUs (AMD EPYC).", "phonopy, phonon density of states from given force constants (22 atoms): 4 s on 4 vCPUs (AMD EPYC).", "Together these used 25 vCPU-hours."]}}